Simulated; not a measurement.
{"formula": "Rb4CdV5O15Cl", "space_group": "P4", "property": "Bader charges", "method": {"name": "r²SCAN, with Bader's analysis of the density", "program": "our DFT code", "known_error": "In our tests on over 100 crystals, our DFT code's and VASP's mean charges of an element differed by 0.01 e in the median, and by about 0.3 e at most, in perchlorates, where our DFT code's match a calculation with all the electrons."}, "notes": ["Sites are numbered by element in the order of the structure's list, and are given only where an element's atoms differ by 0.05 e or more.", "A Bader charge is not an oxidation state: in a salt it's usually smaller, and in an alloy it also counts how the atoms share the space.", "Our own script averages the atoms' charges, and gives any maximum of the density on a bond between two like atoms of a non-metal or metalloid to those atoms.", "The remaining notes are on the crystal's structure and ground state.", "In our tests on thirteen oxides of pentavalent V, the gap in r²SCAN was from 13% narrower than the measured one to 30% wider, and more often wider."], "values": {"mean_charges_e": {"Rb": 0.89, "Cd": 1.39, "V": 2.26, "O": -1.04, "Cl": -0.73}, "charges_of_unlike_sites_e": {"V1": 2.33, "V2": 2.24, "O1": -0.78, "O2": -1.15, "O3": -1.04, "O4": -0.98, "O5": -1.1}, "mean_basin_volumes_Å3": {"Rb": 26.8, "Cd": 15.3, "V": 7.8, "O": 18.2, "Cl": 31.5}}, "structure": {"cell": {"a": 9.14, "c": 5.579}, "sites": [["Rb", "4d", 0.164, 0.325, 0], ["Cd", "1a", 0, 0, 0.5659], ["V", "1b", 0.5, 0.5, 0.5464], ["V", "4d", 0.1426, 0.6175, 0.5212], ["O", "1b", 0.5, 0.5, 0.2626], ["O", "2c", 0, 0.5, 0.6338], ["O", "4d", 0.1135, 0.7865, 0.624], ["O", "4d", 0.1415, 0.6155, 0.2285], ["O", "4d", 0.3097, 0.5529, 0.6354], ["Cl", "1a", 0, 0, 0.1016]], "relaxed_in": "r²SCAN", "starting_structure": "a measured one from the Crystallography Open Database"}, "ground_state": {"method": "r²SCAN", "program": "our DFT code", "energy_above_hull_meV_per_atom": 0, "magnetic_order": "none"}, "run_times": {"this_property": ["Our DFT code, r²SCAN single point with Bader charges (26 atoms, 80 k-points): 23 s on 16 vCPUs (AMD EPYC)."]}}